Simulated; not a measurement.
{"formula": "Nb2Ru4Zn3", "space_group": "P-3m1", "property": "orbital make-up of the electronic states", "method": {"name": "r²SCAN, with Löwdin's projections of the states", "program": "our DFT code", "known_error": "In our tests on 61 crystals, our DFT code and VASP agreed within 0.05 eV on a centre and 1 point on a share nine times in ten, but another choice of orbitals often changes a share by 10 to 60% of itself, and typically moves a centre by 0.1 eV, or by 0.3 for an early metal's d and 0.7 for a metal's p."}, "notes": ["Our DFT code projects the states on free atoms' orbitals, made orthogonal by Löwdin's method, and our own script averages over energy, so counts and shares are approximate.", "A shell's centre is the mean energy of the middle 80% of its filled states, over all its element's atoms, and its marks are the means around their 10% and 90% points. Its count includes its share of the bonds, so a formally empty shell has one too.", "In our tests against measurement (in arXiv:1505.05245 and arXiv:2007.11150), r²SCAN put the d states of Zn and Cd 1.6 to 3.2 eV too high.", "Energies are from the Fermi level, and states are counted down to −12 eV, or −17 for Nb 4d and Zn 3d. A shell may have gaps between its marks, so its centre is a mean and needn't be a level. Weight in a distant band can pull a mark far out, and the centre too.", "Densities of states are of both spins, and are converged to about 5%, except beside narrow peaks and in dips. Those at the Fermi level are averaged over about 0.1 eV, so beside a steep edge they take in its tail.", "The rest of the states lies in shells that aren't named, such as most elements' outer s, or in no orbital, as between the atoms. Most metals' empty p shells aren't projected on, so their neighbours' counts and shares take in part of that weight."], "structure": {"cell": {"a": 4.33, "c": 8.024}, "sites": [["Nb", "2d", "1/3", "2/3", 0.2168], ["Ru", "2c", 0, 0, 0.3422], ["Ru", "2d", "1/3", "2/3", 0.8915], ["Zn", "1a", 0, 0, 0], ["Zn", "2d", "1/3", "2/3", 0.559]], "relaxed_in": "r²SCAN", "starting_structure": "a calculated one from the Alexandria database"}, "values": {"filled_shells": {"Nb 4d": {"electrons_per_atom": 4.2, "centre_eV": -2.94, "lower_mark_eV": -5.5, "upper_mark_eV": -0.9}, "Ru 4d": {"electrons_per_atom": 7.5, "centre_eV": -2.5, "lower_mark_eV": -4.8, "upper_mark_eV": -0.8}, "Zn 3d": {"electrons_per_atom": 9.9, "centre_eV": -7.19, "lower_mark_eV": -7.6, "upper_mark_eV": -6.5}}, "states_at_the_fermi_level_per_eV_per_atom": 0.31, "mean_states_per_eV_per_atom_in_ranges_from_the_fermi_level": {"−1.5 to 0 eV": 0.83, "−0.3 to 0 eV": 0.29, "0 to 0.3 eV": 0.25, "0 to 1.5 eV": 0.48}, "shares_at_the_fermi_level_percent": {"Ru 4d": 58, "Nb 4d": 21, "Zn 3d": 2, "the rest": 20}, "states_at_the_fermi_level_per_eV_per_atom_of_its_element": {"Nb 4d": 0.29, "Ru 4d": 0.4, "Zn 3d": 0.014}}, "ground_state": {"method": "r²SCAN", "program": "our DFT code", "energy_above_hull_meV_per_atom": 27, "magnetic_order": "none"}, "notes_on_the_results": {"notes": ["Within 1.5 eV of the Fermi level the density of states, per eV and atom and averaged over about 0.1 eV, is highest (1.26) at −1.00 eV. Within 1.5 eV of the Fermi level it is lowest (0.23) at +0.20 eV."]}, "run_times": {"this_property": ["Our DFT code, r²SCAN single point with density of states (9 atoms, 500 k-points, 2,592-point k-mesh for the density of states): 17 s on 16 vCPUs (AMD EPYC)."]}}